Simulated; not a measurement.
{"formula": "Ba2RuPtP", "space_group": "P4/nmm", "property": "electric field gradients and quadrupole couplings", "method": {"name": "r²SCAN+rVV10", "program": "dft", "known_error": "In our tests on 74 crystals, 83 quadrupole couplings of various elements lay typically 10% from the measured ones, and within 25% four times in five, though small ones can be far off."}, "notes": ["The gradients are for atoms at rest. Vzz is the tensor's principal value of largest size. A coupling is the size of eQVzz/h, for the isotope's tabulated quadrupole moment Q (Stone, IAEA, INDC(NDS)-0833, 2021). A site's number counts its element's sites in the structure's order.", "Spin–orbit coupling is left out, which can move the gradients at and beside Pt. In our tests it moved some heavy elements' by next to nothing, and Bi's in Bi₂Se₃ by over half."], "caution": "Some of these results are doubtful; see the notes after them.", "values": {"sites": {"Ba1": {"Vzz_1e21_V_per_m2": -11.8, "asymmetry": 0.0, "Vzz_axis": "along c (towards a neighbouring Pt)", "isotope": "137Ba", "quadrupole_coupling_size_MHz": 67.2, "highest_NQR_line_MHz": 33.6}, "Ba2": {"Vzz_1e21_V_per_m2": 6.86, "asymmetry": 0.0, "Vzz_axis": "along c (towards a neighbouring Pt)", "isotope": "137Ba", "quadrupole_coupling_size_MHz": 39.1, "highest_NQR_line_MHz": 19.6}, "Ru": {"Vzz_1e21_V_per_m2": 0.68, "asymmetry": 0.0, "isotope": "101Ru", "quadrupole_coupling_size_MHz": 7.55, "highest_NQR_line_MHz": 2.27}, "Pt": {"Vzz_1e21_V_per_m2": null}, "P": {"Vzz_1e21_V_per_m2": -1.7, "asymmetry": 0.0}}}, "structure": {"origin_choice": 2, "cell": {"a": 4.197, "c": 15.404}, "sites": [["Ba", "2c", 0.25, 0.25, 0.1754], ["Ba", "2c", 0.25, 0.25, 0.5906], ["Ru", "2a", 0.75, 0.25, 0], ["Pt", "2c", 0.25, 0.25, 0.3759], ["P", "2c", 0.25, 0.25, 0.9285]], "relaxed_in": "r²SCAN+rVV10", "starting_structure": "a calculated one from the Alexandria database"}, "ground_state": {"method": "r²SCAN+rVV10", "program": "dft", "energy_above_hull_meV_per_atom": 78, "magnetic_order": "none"}, "notes_on_the_results": {"notes": ["In 10²¹ V/m², Vzz comes out as +7.0 (asymmetry 0.00) at Pt. That isn't given as a value, since it's what is left of large parts that cancel, on which our codes have disagreed.", "At Ru and P, a coarser mesh of k-points may change the gradient by up to a quarter, or by 0.04 × 10²¹ V/m² where it is small."]}, "run_times": {"this_property": ["r²SCAN+rVV10 single point with electric field gradients, 2 runs (10 atoms): 12 s (1,536 k-points) and 20 s (726 k-points) on 16 vCPUs."]}}